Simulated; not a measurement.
{"formula": "Ru2Zn6Ge", "space_group": "C2/m", "property": "plasma frequency and Fermi velocity", "method": {"name": "r²SCAN", "program": "The DFT code and BoltzTraP2 26.3.1", "known_error": "In our tests on 28 metals, its plasma frequencies missed the measured ones by 13% in the median and were mostly too high, most of all in the magnets Fe and FeSn, at 1.7 and 2.6 times the measured."}, "notes": ["BoltzTraP2 interpolated the bands from 1334 irreducible k-points. The sums over the Fermi surface are at 300 K, without spin–orbit coupling. The plasma frequency is Drude's, unscreened. All electrons are taken to have one mean free path λ, which isn't calculated. Correlations that make electrons heavier are left out."], "values": {"plasma_frequency_eV": 4.33, "rms_fermi_velocity_1e5_m_per_s": 5.02, "resistivity_times_mean_free_path_1e-16_ohm_m2": 14.7, "lowest_plasma_frequency_eV": 2.71, "highest_plasma_frequency_eV": 5.9, "resistivity_times_mean_free_path_along_best_axis_1e-16_ohm_m2": 8.61, "resistivity_times_mean_free_path_along_worst_axis_1e-16_ohm_m2": 34.1}, "structure": {"cell": {"a": 12.128, "b": 3.743, "c": 5.847, "beta": 110.28}, "sites": [["Ru", "4i", 0.4529, 0, 0.7172], ["Zn", "4i", 0.1056, 0, 0.6449], ["Zn", "4i", 0.2293, 0, 0.3456], ["Zn", "4i", 0.3237, 0, -0.0006], ["Ge", "2a", 0, 0, 0]], "relaxed_in": "r²SCAN", "starting_structure": "a calculated one from the Alexandria database"}, "ground_state": {"method": "r²SCAN", "program": "dft", "energy_above_hull_meV_per_atom": 97, "magnetic_order": "none"}, "notes_on_the_results": {"notes": ["The plasma frequency is 5.90 eV along b, 3.75 at 4° from a and 2.71 at 4° from the normal to the ab plane, with a root mean square of 4.33. On their own k-mesh, these sums have 0.39 states per eV and atom at the Fermi level.", "The resistivity times λ is 8.61 × 10⁻¹⁶ Ω m² along b, 17.2 at 5° from a and 34.1 at 5° from the normal to the ab plane, with a harmonic mean of 14.7."]}, "run_times": {"this_property": ["r²SCAN single point with band energies, 5 runs (9 atoms, 432 k-points): from 11 s (bands at 176 k-points) to 23 s (bands at 1,334 k-points) on 16 vCPUs (AMD EPYC), summing to 84 s.", "BoltzTraP2, band interpolation and Boltzmann transport, 3 runs (9 atoms, 5 bands): from 7 s (176 irreducible k-points) to 12 s (1,334 irreducible k-points) on 4 vCPUs (AMD EPYC), summing to 27 s.", "Together these used 24 vCPU-minutes."]}}